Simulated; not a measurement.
{"formula": "BaCrN2", "space_group": "Cmce", "property": "orbital make-up of the electronic states", "method": {"name": "r²SCAN, with Löwdin's projections of the states", "program": "our DFT code", "known_error": "In our tests on 61 crystals, our DFT code and VASP agreed within 0.05 eV on a centre and 1 point on a share nine times in ten, but another choice of orbitals often changes a share by 10 to 60% of itself, and typically moves a centre by 0.1 eV, or by 0.3 for an early metal's d and 0.7 for a metal's p."}, "notes": ["Our DFT code projects the states on free atoms' orbitals, made orthogonal by Löwdin's method, and our own script averages over energy, so counts and shares are approximate.", "A shell's centre is the mean energy of the middle 80% of its filled states, over all its element's atoms, and its marks are the means around their 10% and 90% points. Its count includes its share of the bonds, so a formally empty shell has one too.", "What a shell has below the lowest energy that is counted, as in the 2s bands of N, O and F, is left out, so its count can be short.", "Energies are from the Fermi level, and states are counted down to −12 eV, or −17 for Ba 5p. A shell may have gaps between its marks, so its centre is a mean and needn't be a level. Weight in a distant band can pull a mark far out, and the centre too.", "Densities of states are of both spins, and are converged to about 5%, except beside narrow peaks and in dips. Those at the Fermi level are averaged over about 0.1 eV, so beside a steep edge they take in its tail.", "The rest of the states lies in shells that aren't named, such as most elements' outer s, or in no orbital, as between the atoms. Most metals' empty p shells aren't projected on, so their neighbours' counts and shares take in part of that weight.", "The empty d shell of Ba is projected on for the shares, and not for the counts.", "The d shell of Ba is wide enough to take in part of the neighbours' states, so its weight at the Fermi level can be too high.", "These states are calculated without spin–orbit coupling, which would split Ba 5p.", "The remaining notes are on the crystal's structure and ground state.", "r²SCAN can give a metal moments that are too large, or that the real one lacks, and can choose the wrong order."], "caution": "The crystal's structure or ground state is in some doubt; see the notes after the results.", "structure": {"cell": {"a": 5.81, "b": 11.467, "c": 7.795}, "sites": [["Ba", "8f", 0, 0.1619, 0.067], ["Cr", "8f", 0, 0.0525, 0.6374], ["N", "8e", 0.25, 0.4007, 0.25], ["N", "8f", 0, 0.107, 0.4127]], "relaxed_in": "r²SCAN", "starting_structure": "a calculated one from the Materials Project"}, "values": {"filled_shells": {"Ba 5p": {"electrons_per_atom": 5.9, "centre_eV": -13.87, "lower_mark_eV": -15.1, "upper_mark_eV": -13.2}, "Cr 3d": {"electrons_per_atom": 4.4, "centre_eV": -3.66, "lower_mark_eV": -5.7, "upper_mark_eV": -0.6}, "N 2p": {"electrons_per_atom": 4.2, "centre_eV": -4.29, "lower_mark_eV": -5.7, "upper_mark_eV": -2.5}}, "states_at_the_fermi_level_per_eV_per_atom": 0.19, "mean_states_per_eV_per_atom_in_ranges_from_the_fermi_level": {"−1.5 to 0 eV": 0.33, "−0.3 to 0 eV": 0.2, "0 to 0.3 eV": 0.2, "0 to 1.5 eV": 0.48}, "shares_at_the_fermi_level_percent": {"Cr 3d": 64, "N 2p": 22, "Ba 5d": 9, "the rest": 5}, "states_at_the_fermi_level_per_eV_per_atom_of_its_element": {"Ba 5d": 0.067, "Cr 3d": 0.48, "N 2p": 0.082}}, "ground_state": {"method": "r²SCAN", "program": "our DFT code", "energy_above_hull_meV_per_atom": 29, "magnetic_order": "antiferromagnetic"}, "notes_on_the_results": {"notes": ["Within 1.5 eV of the Fermi level the density of states, per eV and atom and averaged over about 0.1 eV, is highest (0.86) at +0.95 eV. Unaveraged, it is under 0.002, as in a gap or a very light band, from about −2.11 to −1.31 eV.", "The remaining notes are on the crystal's structure and ground state.", "The ground state's bands, in r²SCAN, touch or overlap only slightly, and that functional can close a real gap."]}, "run_times": {"this_property": ["Our DFT code, r²SCAN single point with density of states, 2 runs (32 atoms, 90 k-points, 648-point k-mesh for the density of states, spin-polarised): 4.4 to 5.6 min each on 16 vCPUs (AMD EPYC).", "Of these, the runs added for the analysis of the shells (methods run: r²SCAN) used 70 vCPU-minutes.", "Of these, the runs added for the analysis of the Fermi level (methods run: r²SCAN) used 89 vCPU-minutes.", "A calculation may also rest on runs that weren't added for it."]}}